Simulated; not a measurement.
{"step": "Al(Me-amd)(C2H5)2* → Al(Me-amd)(C2H5)* + C2H5*", "abbreviations": {"Me-amd": "N,N'-dimethylacetamidinate, C4H9N2"}, "face": "RhAl(110)", "about": "Part of a network of reactions for the thermal atomic layer deposition of RhAl on itself. The slab was cut from the crystal at rev-vdW-DF2's lattice (a = 2.990 Å), and is 6.4 Å thick, with its lowest 50% of atoms held and Al and Rh outermost. In rev-vdW-DF2 it had the lowest surface energy of 8 endings of 5 low-index faces that aren't polar, each in its smallest cell, at chemical potentials midway between those of the film's equilibria with its two neighbouring solids. In rev-vdW-DF2's tests of this slab with Cl, CO and an adatom, a finer k-mesh than the energies' moved an energy of adsorption by up to 0.04 eV (2.3%), a wider cell (where the site was the same) by 0.009 eV (0.5%), and more held layers by 0.06 eV (3.7%), where the percentages are of those energies' mean size.", "method": "Plane-wave PAW DFT in our DFT code. rev-vdW-DF2 made the structures and vibrations, from starts that learned potentials proposed, and r²SCAN+rVV10, optB88-vdW and RPBE are single points on those structures. optB88-vdW is close kin to rev-vdW-DF2, so their agreement shows little, and RPBE has no dispersion, so it binds large fragments too weakly. A star marks what is adsorbed. Each fragment is alone in its cell on a clean face, where a film that grows is crowded and rough. Energies are electronic, with no zero-point energy unless they say so. The slab is Al56Rh56, with its lowest 56 atoms held, in a cell of 1.77 nm² by 25 Å, with a dipole correction. Its k-mesh is 2×2 shifted for structures and 2×2 shifted for energies, which are extrapolated from a Gaussian smearing of 0.2 eV. Each energy had a search for lower electronic states. rev-vdW-DF2's also tested for a magnet, and the other methods have spin only where it found one. Wavenumbers are with the slab held still, so by the reduced mass the stretch of a bond to one of its atoms is too low, by up to about half where that atom is much the lighter. Reactants and products are each at their lowest found, and apart, from runs that aren't among those timed here. Free molecules and solids were relaxed in rev-vdW-DF2 too, in cells and meshes of their own, and each method has one cutoff for them and the slab. Atoms count as bonded within 1.22 times the sum of their covalent radii plus 0.1 Å, and hollows of different stacking aren't told apart.", "search": "The learned potential PET-MAD began 18 scans and 40 guesses with the bonds half made, and refined the lowest, which it also tried at 24 other places. Another learned potential climbed from 32 copies of the lowest tops. DFT tried 4 of the lowest paths, and a lower one may exist. Moves between sites and conformers are taken to be faster than the step. One calculator jumped between all these structures, which is the likely cause of any warning on its trajectory's energy.", "known_errors": ["Against 15 barriers of small molecules on Ru, Rh, Ir and NiAl, derived from measurements (three are those of functionals that match molecular beams, one of them RPBE), the mean absolute error was 0.41 eV (46% of the mean size) in rev-vdW-DF2, 0.50 (55%) in r²SCAN+rVV10, 0.35 (39%) in optB88-vdW and 0.16 (18%) in RPBE. On average rev-vdW-DF2 put the 7 from the gas 0.56 eV (77%) too low, the 5 splittings on the surface 0.29 eV (31%) too low and the 3 recombinations 0.28 eV (22%) too high. In rev-vdW-DF2, 29 differences between them of over 0.2 eV (0.87 on average) were 58% off, and 86% had the right sign. So rev-vdW-DF2 missed our pass mark (0.2 eV and 25%, with differences under 50% off and 85% right in sign). RPBE met it. Trends between faces are barely tested. No measured case had a halogen, a precursor or a large ligand, or was on Mo or a silicide.", "In all 26 whole reactions that were checked against tabulated enthalpies (of metal halides, carbonyls and RuO₄), all four methods put the way from the gaseous precursor to the film too far uphill, by a mean 1.6 to 1.9 eV a molecule (47% to 57% of the mean size). Their spread doesn't show this error, and how it's shared among the steps is unknown.", "A random 162 steps were searched again on PET-MAD alone, about three times as hard and from another seed. In rev-vdW-DF2 its top was over 0.1 eV lower (about 14% of a typical barrier) in 24, and that much higher in 11. Only 10 of the lower ones were converged saddles that lead to the products, and those were at most 0.5 eV lower.", "As a test of the program alone, VASP made r²SCAN+rVV10 single points on the same structures for 1099 steps of smaller fragments without spin. Its barriers differed from our DFT code's by a mean 0.004 eV (0.6% of their mean size), and by at most 0.03."], "outcome": "The top is a saddle that was converged on DFT's forces, with a negative curvature along its mode. DFT relaxations from its two sides gave the structures before and after it. Those could stop at 0.05 eV/Å, so either may be a shelf and no true minimum.", "top_above_the_reactants_eV": {"rev-vdW-DF2": 0.16, "r²SCAN+rVV10": 0.22, "optB88-vdW": 0.16, "RPBE": -0.02, "range": "0.24 eV, 171% of their mean size (0.06 eV without RPBE)"}, "top_above_the_free_molecule_eV": {"rev-vdW-DF2": -1.63, "r²SCAN+rVV10": -1.82, "optB88-vdW": -1.67, "RPBE": 0.4, "range": "2.22 eV, 161% of their mean size (0.19 eV without RPBE)", "signs": "differ, but only by RPBE's"}, "reaction_energy_eV": {"rev-vdW-DF2": -0.31, "r²SCAN+rVV10": -0.23, "optB88-vdW": -0.31, "RPBE": -0.7, "range": "0.47 eV, 121% of their mean size (0.08 eV without RPBE)", "signs": "agree"}, "rates": {"about": "By transition-state theory, at kT/h over the highest in free energy of the top and the two sides, with no tunnelling, diffusion or count of equivalent paths. Where two fragments meet, a constant is per site, and is to be multiplied by both coverages. The adsorbate's atoms vibrate harmonically on a rigid slab, with imaginary modes and those under 50 cm⁻¹ raised to that, which understates the entropy of what is loosely bound.", "°C": [200, 300, 400], "forward": {"rev-vdW-DF2_zero_point_change_to_the_top_eV": 0.02, "rev-vdW-DF2_prefactor_over_the_top_at_300_°C_per_s": "1.0e+13", "log10_rate_constant_per_s": {"rev-vdW-DF2": [11.1, 11.4, 11.7], "r²SCAN+rVV10": [10.4, 10.9, 11.2], "optB88-vdW": [11.0, 11.4, 11.7], "RPBE": [13.0, 13.0, 13.0], "range": [2.6, 2.1, 1.8], "range_without_RPBE": [0.7, 0.5, 0.5]}}, "backward": {"rev-vdW-DF2_zero_point_change_to_the_top_eV": 0.02, "rev-vdW-DF2_prefactor_over_the_top_at_300_°C_per_s": "2.2e+11", "log10_rate_constant_per_s": {"rev-vdW-DF2": [6.2, 7.1, 7.7], "r²SCAN+rVV10": [6.4, 7.2, 7.8], "optB88-vdW": [6.1, 7.0, 7.6], "RPBE": [3.9, 5.2, 6.1], "range": [2.5, 2.0, 1.7], "range_without_RPBE": [0.3, 0.2, 0.2]}}, "from_the_gas": {"about": "Of an ideal gas that is trapped at every collision, and then either leaves or takes this step, on 15 sites a nm².", "collisions_per_site_and_s_at_10_Pa": [6200.0, 5600.0, 5200.0], "log10_chance_per_collision": {"rev-vdW-DF2": [0.0, 0.0, 0.0], "r²SCAN+rVV10": [0.0, 0.0, 0.0], "optB88-vdW": [0.0, 0.0, 0.0], "RPBE": [-12.8, -11.9, -11.3], "range": [12.8, 11.9, 11.3], "range_without_RPBE": [0.0, 0.0, 0.0]}}}, "in_rev-vdW-DF2": {"apart": {"Al(Me-amd)(C2H5)2*": "Al to 1 Al and 1 Rh; N to 1 Al; N to 1 Rh", "Al(Me-amd)(C2H5)*": "Al to 1 Al and 1 Rh; N to 1 Al", "C2H5*": "C to 1 Rh"}, "along_the_path": {"before": {"eV_against_the_top_on_the_structures_mesh": -0.09, "parting_Al1–C9_Å": 2.32, "bonded": "Al to 2 Al and 2 Rh; C to 1 Rh; N to 1 Al (×2)"}, "top": {"eV_against_the_top_on_the_structures_mesh": 0.0, "parting_Al1–C9_Å": 2.81, "bonded": "Al to 2 Al and 2 Rh; C to 1 Rh; N to 1 Al"}, "after": {"eV_against_the_top_on_the_structures_mesh": -0.32, "parting_Al1–C9_Å": 3.6, "bonded": "Al to 1 Al and 1 Rh; C to 1 Rh; N to 1 Al"}}, "at_the_top": {"bonds_to_the_slab_Å": {"Al1–Rh(s)": [2.4, 3.09], "Al1–Al(s)": [2.89, 3.17], "C9–Rh(s)": [2.21], "N26–Al(s)": [2.03]}, "own_bonds_Å": {"Al1–C2": 1.99, "C2–C5": 1.53, "C9–C12": 1.52, "Al1–N20": 1.97, "C16–N20": 1.46, "N20–C21": 1.34, "C21–C22": 1.5, "C21–N26": 1.34, "N26–C27": 1.47}, "bader_charge_e": 0.17, "bader_charges_e": {"Al1": 2.09, "C2": -0.62, "C5": 0.03, "C9": -0.18, "C12": 0.02, "C16": 0.32, "N20": -1.38, "C21": 1.0, "C22": 0.01, "N26": -1.35, "C27": 0.31}, "work_function_eV": {"clean": 5.02, "with_it": 4.12}, "d_band_centre_of_the_bonded_atoms_when_clean_eV": -1.62, "largest_move_of_a_slab_atom_Å": 0.43, "wavenumbers_cm-1": "89i 40 50 61 72 76 86 101 104 119 131 159 172 184 206 219 224 236 236 250 266 273 290 340 370 380 407 509 542 572 584 606 620 809 877 900 930 941 949 983 995 997 1025 1080 1090 1106 1132 1136 1151 1155 1185 1214 1339 1358 1359 1360 1384 1388 1403 1406 1413 1420 1425 1432 1434 1436 1440 1447 1450 1456 1487 2860 2883 2889 2905 2906 2911 2932 2934 2942 2949 2957 2961 2965 2970 2970 2989 2994 3036 3075", "structure_Å": "Al1 0.00 0.00 2.10; C2 -0.21 1.09 3.75; H3 0.71 0.85 4.33; H4 -1.05 0.69 4.34; C5 -0.34 2.60 3.59; H6 0.52 3.03 3.04; H7 -0.40 3.12 4.56; H8 -1.25 2.88 3.02; C9 -2.62 -1.01 2.24; H10 -1.71 -1.17 2.86; H11 -3.17 -1.96 2.38; C12 -3.42 0.12 2.88; H13 -2.98 1.12 2.70; H14 -3.50 -0.02 3.97; H15 -4.45 0.17 2.49; C16 0.20 -2.91 3.22; H17 -0.80 -3.02 2.78; H18 0.10 -2.88 4.31; H19 0.77 -3.81 2.93; N20 0.82 -1.69 2.71; C21 2.09 -1.43 3.02; C22 2.85 -2.33 3.96; H23 2.86 -3.34 3.52; H24 3.88 -2.00 4.09; H25 2.36 -2.40 4.94; N26 2.65 -0.36 2.44; C27 3.79 0.28 3.11; H28 4.76 -0.20 2.86; H29 3.66 0.29 4.20; H30 3.85 1.32 2.76; Al(s) 0.36 -1.88 -0.07; Al(s) 2.68 -0.14 0.42; Rh(s) -2.13 -1.00 0.09; Rh(s) 0.31 0.75 -0.17"}}, "notes": ["Whatever has over nine atoms other than H is in a wider cell than the rest. Each energy is taken against its own cell's clean slab.", "In RPBE the reactant lies above the free molecule at this structure, so that method's rates here mean little.", "No barrier was sought between the gas and its adsorbed state."], "run_times": ["a search for a fragment's poses with the learned potential PET-MAD (142 atoms): 1,314 s on 16 vCPUs (AMD EPYC).", "a search for a step's saddles with the learned potential PET-MAD (142 atoms): 1,701 s on 16 vCPUs (Intel Xeon).", "rev-vdW-DF2 search for a saddle and its ends in our DFT code, with the learned potential PET-MAD choosing the steps, 2 runs (142 atoms): 1,256 to 2,223 s each on 16 vCPUs (AMD EPYC, Intel Xeon).", "rev-vdW-DF2 relaxation of a slab in our DFT code (112 atoms): 67 s on 16 vCPUs (AMD EPYC).", "rev-vdW-DF2 single point on a slab in our DFT code, with a search for lower electronic states, 3 runs (112 to 142 atoms): 44 to 644 s each on 16 vCPUs (AMD EPYC, Intel Xeon).", "r²SCAN+rVV10 single point on a slab in our DFT code, with a search for lower electronic states, 2 runs (112 to 142 atoms): 207 to 750 s each on 16 vCPUs (AMD EPYC, Intel Xeon).", "optB88-vdW single point on a slab in our DFT code, with a search for lower electronic states, 2 runs (112 to 142 atoms): 58 to 89 s each on 16 vCPUs (AMD EPYC).", "RPBE single point on a slab in our DFT code, with a search for lower electronic states, 2 runs (112 to 142 atoms): 45 to 73 s each on 16 vCPUs (AMD EPYC, Intel Xeon).", "searches for saddles and their ends with a learned potential, and not DFT (142 atoms): 27 s on one shared H100.", "rev-vdW-DF2 force constants of an adsorbate by finite differences in our DFT code, 5 runs (142 atoms): 778 to 1,312 s each on 16 vCPUs (AMD EPYC)."]}